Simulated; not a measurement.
{"formula": "H2S", "space_group": "Pbcm", "property": "Bader charges", "method": {"name": "r²SCAN+rVV10, with Bader's analysis of the density", "program": "our DFT code", "known_error": "In our tests on over 100 crystals, our DFT code's and VASP's mean charges of an element differed by 0.01 e in the median, and by about 0.3 e at most, in perchlorates, where our DFT code's match a calculation with all the electrons."}, "notes": ["A Bader charge is not an oxidation state: in a salt it's usually smaller, and in an alloy it also counts how the atoms share the space.", "Our own script averages the atoms' charges, and gives any maximum of the density on a bond between two like atoms of a non-metal or metalloid to those atoms.", "The remaining notes are on the crystal's structure and ground state.", "In a crystal of molecules, the gap in r²SCAN+rVV10 was typically 35 to 45% narrower than by G₀W₀ in our tests."], "values": {"mean_charges_e": {"H": 0.05, "S": -0.1}, "mean_basin_volumes_Å3": {"H": 6.3, "S": 29.5}}, "structure": {"cell": {"a": 4.008, "b": 12.934, "c": 6.495}, "sites": [["H", "4d", 0.1852, 0.2209, 0.25], ["H", "4d", 0.2025, 0.0677, 0.25], ["H", "8e", 0.3177, 0.6237, 0.598], ["S", "4d", 0.0363, 0.6416, 0.25], ["S", "4d", 0.4591, 0.3953, 0.25]], "relaxed_in": "r²SCAN+rVV10", "starting_structure": "a calculated one from the Materials Project"}, "ground_state": {"method": "r²SCAN+rVV10", "program": "our DFT code", "energy_above_hull_meV_per_atom": 0, "magnetic_order": "none"}, "run_times": {"this_property": ["Our DFT code, r²SCAN+rVV10 single point with Bader charges (24 atoms, 112 k-points): 9 s on 16 vCPUs (Intel Xeon)."]}}